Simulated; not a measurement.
{"formula": "LiCoMnO4", "space_group": "Imma", "property": "effective masses", "method": {"name": "r²SCAN+U without spin–orbit coupling or phonons, as the bare bands' conductivity masses, averaged over each edge's carriers at 300 K", "program": "The DFT code and BoltzTraP2 26.3.1", "known_error": "We have no test on magnets, whose masses depend strongly on the functional and the U."}, "notes": ["A carrier's mass is the harmonic mean over directions.", "The distance to the next band is the least at one k-point, among the states within 0.1 eV of the edge.", "The moments are held in their order, which a real crystal may have lost at 300 K. Another order, even of nearly the same energy, can halve or double a heavy mass.", "These masses can depend strongly on the U, and with the same U two codes differed by a quarter in one of our tests. Real carriers in such a crystal may hop as small polarons, which are left out.", "The remaining notes are on the crystal's structure and ground state.", "In our tests on oxides, the gap in r²SCAN with a U missed measured ones by 0.5 eV on average, and was about as often too wide as too narrow.", "r²SCAN+U can choose the wrong magnetic order, or give one to a crystal that really has none."], "caution": "The crystal's structure or ground state is in some doubt; see the notes after the results.", "values": {"electron_mass_mₑ": 1.7, "electron_masses_by_direction_mₑ": {"along b": 0.97, "along a": 1.6, "along c": 8.2}, "electron_density_of_states_mass_mₑ": 3.0, "effective_density_of_conduction_states_at_300_K_per_cm3": 1.3e+20, "distance_to_the_next_conduction_band_of_its_spin_eV": 0.0, "hole_mass_mₑ": 2.8, "hole_masses_by_direction_mₑ": {"along c": 2.0, "along a": 2.5, "along b": 6.1}, "hole_density_of_states_mass_mₑ": 2.8, "effective_density_of_valence_states_at_300_K_per_cm3": 1.2e+20, "distance_to_the_next_valence_band_of_its_spin_eV": 0.06}, "structure": {"cell": {"a": 5.684, "b": 5.709, "c": 7.999}, "sites": [["Li", "4e", 0, 0.25, 0.6286], ["Co", "4c", 0.25, 0.25, 0.25], ["Mn", "4a", 0, 0, 0], ["O", "8h", 0, 0.0269, 0.236], ["O", "8i", 0.2231, 0.25, 0.0105]], "relaxed_in": "r²SCAN+U (U = 2.3 eV on Co and 1.7 eV on Mn)", "starting_structure": "a calculated one from the Open Quantum Materials Database"}, "ground_state": {"method": "r²SCAN+U", "program": "dft", "energy_above_hull_meV_per_atom": 0, "magnetic_order": "antiferromagnetic"}, "notes_on_the_results": {"notes": ["The magnetic cell is twice as large as the crystal's primitive cell. That folds the bands, so the next band can be the same one, brought from another wavevector.", "The remaining notes are on the crystal's structure and ground state.", "The crystal's relaxation began in space group C2/c with 14 atoms in the primitive cell, and ended within 0.03 Å of the higher symmetry of space group Imma.", "Learned potentials relaxed some other structures of this formula and put them higher, and DFT didn't calculate them, so one may still be lower."]}, "run_times": {"this_property": ["r²SCAN+U single point with band energies, 7 runs (28 atoms, 150 k-points, spin-polarised): from 32 s (bands at 1 k-point) to 1.9 min (bands at 320 k-points) on 16 vCPUs, summing to 7.6 min.", "BoltzTraP2, band interpolation and Boltzmann transport (28 atoms, 20 bands, 782 irreducible k-points): 29 s on 4 vCPUs (AMD EPYC).", "Together these used 2.1 vCPU-hours."]}}